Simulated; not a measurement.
{"formula": "Sc3Zr3FeSb2", "space_group": "P-62m", "property": "magnetic ground state among collinear orders", "method": {"name": "r²SCAN", "program": "dft", "known_error": "On metals of V to Ni other than oxides and halides in our tests, it told rightly whether a magnet has a net moment or is an antiferromagnet in 82 of 96, made strong magnets' net moments 14% too large on average, and gave moments to 13 of 22 that have no magnetic order. Its competing phases and elements may have used any of our builds. Put on one zero, their energies agreed within 0.13 meV per atom in nine of ten, but about one magnetic run in fifty ended in another state."}, "notes": ["The moments are spins alone, and a site's is that within a sphere whose radius is about 0.4 of its atom's shortest bond.", "The values with spin–orbit coupling rest on a further run, with no atom moved and the spins started along c. All the others leave it out.", "The polarisation is averaged over about 0.1 eV.", "Moments that are too large can reverse the polarisation's sign, as they do in iron.", "r²SCAN puts the magnetic metals Cr, Fe and Co too low in energy beside many of their compounds, so one that has been made can seem unstable, most of all where that element is among its competing phases.", "In our tests r²SCAN made most magnetic metals' net moments too large, a few by over half. A weak moment can be several times too large, and even a large one may not be real."], "caution": "Some of these results are doubtful; see the notes after them.", "values": {"magnetic_order": "ferromagnetic", "kind_of_order_is_decided_in_this_method": true, "net_moment_μB_per_formula_unit": 3.1, "magnetisation_T": 0.18, "site_moments_μB": {"Sc": 0.15, "Fe": 2.22}, "spin_polarisation_at_fermi_level_percent": 5, "with_spin_orbit": {"sizes_of_spin_moments_μB": {"Fe": 2.22}, "net_spin_moment_μB_per_formula_unit": 3.06}, "without_it_on_the_same_k_points": {"sizes_of_spin_moments_μB": {"Fe": 2.22}, "net_spin_moment_μB_per_formula_unit": 3.06}, "list_of_orders": [{"order": "parallel spins", "energy_meV_per_magnetic_atom": 0}, {"order": "spins opposed in none of the Fe–Fe pairs at 3.90 Å and 1/3 at 7.69 Å", "energy_meV_per_magnetic_atom": 26}, {"order": "spins opposed in none of the Fe–Fe pairs at 3.90 Å and 2/3 at 7.69 Å", "energy_meV_per_magnetic_atom": 46}, {"order": "spins opposed in all of the Fe–Fe pairs at 3.90 Å and none at 7.69 Å", "energy_meV_per_magnetic_atom": 118}]}, "structure": {"cell": {"a": 7.689, "c": 3.901}, "sites": [["Sc", "3f", 0.4001, 0, 0], ["Zr", "3g", 0.7675, 0, 0.5], ["Fe", "1a", 0, 0, 0], ["Sb", "2d", "1/3", "2/3", 0.5]], "relaxed_in": "r²SCAN", "starting_structure": "a calculated one from the Open Quantum Materials Database"}, "ground_state": {"method": "r²SCAN", "program": "dft", "energy_above_hull_meV_per_atom": 51}, "notes_on_the_results": {"notes": ["By their coarse meshes of k-points, the list's energies can be several meV off.", "This is the lowest state found from ten collinear starts. The list's distances and energies, per Fe, are from rougher runs with fewer k-points, on the structure relaxed from parallel spins. With the two compared states relaxed and with the full k-points, the best other state of short period (spins opposed in none of the pairs at 3.90 Å and 2/3 at 7.69 Å) lies 46 meV per Fe higher. An order that turns over less often, as with two layers up and two down, or unevenly, as with one spin in four, lies closer to parallel spins, at +24 meV per Fe with the full k-points, but isn't counted as the best other state. The list leaves out further states, from +119 up."]}}